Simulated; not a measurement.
{"formula": "K3Pb2Cl8", "space_group": "P-1", "property": "a calculation that gave no result", "of": {"calculation": "a fit to the energies of spin orders", "settings": {"transition": "Néel"}}, "method": {"name": "a fit to the energies of spin orders, for the crystal as relaxed in r²SCAN+rVV10", "program": "The DFT code for the ground state"}, "notes": ["The remaining notes are on the crystal's structure and ground state.", "r²SCAN+rVV10 can choose the wrong magnetic order, or give one to a crystal that really has none."], "caution": "The crystal's structure or ground state is in some doubt; see the notes after the results.", "structure": {"cell": {"a": 8.508, "b": 8.82, "c": 8.733, "alpha": 60.51, "beta": 60.46, "gamma": 62.06}, "sites": [["K", "1a", 0, 0, 0], ["K", "1d", 0.5, 0, 0], ["K", "1g", 0, 0.5, 0.5], ["Pb", "1c", 0, 0.5, 0], ["Pb", "1e", 0.5, 0.5, 0], ["Cl", "2i", 0.2159, 0.2877, 0.785], ["Cl", "2i", 0.231, 0.2845, 0.2174], ["Cl", "2i", 0.2358, 0.7115, 0.7896], ["Cl", "2i", 0.2689, 0.7325, 0.2156]], "relaxed_in": "r²SCAN+rVV10", "starting_structure": "a calculated one from the Materials Project"}, "ground_state": {"method": "r²SCAN+rVV10", "program": "dft", "energy_above_hull_meV_per_atom": 107, "magnetic_order": "antiferromagnetic", "kind_of_order_is_decided_in_this_method": false}, "notes_on_the_results": {"notes": ["The calculation in r²SCAN+rVV10 gave no ordering temperature. The couplings were to be fitted to the energies of collinear orders. 13 runs were made, in cells of up to 26 atoms, of which 10 are left out, for moments that changed their sizes or directions. The k-meshes have 24 to 48 points. That leaves too few to fix the couplings, so there are no values. Spins that turn over or change size with their order don't follow a Heisenberg model.", "The remaining notes are on the crystal's structure and ground state.", "The magnetic order is undecided, since the lowest states are too close to rank with confidence. The spins lie 8.5 Å or more apart and hardly couple, so they would be paramagnetic at all but the lowest temperatures.", "The gap depends on the order: in r²SCAN+rVV10 and on the same k-points, another state, with a net moment of 1.0 μB per formula unit, has a gap that is 0.14 eV narrower.", "In r²SCAN+rVV10, a gap as narrow as this crystal's is often half the real one, or less.", "By the formula's charges, its Pb has a partly filled s shell, so in the real crystal those ions may split into two valences, and have no moments. In our tests the lowest forms of BaBiO₃, SrBiO₃ and BiO₂ had two Bi sites and no moments."]}, "run_times": {"this_calculation": ["r²SCAN+rVV10 single point, 13 runs (spin-polarised): from 12 s to 32 s (both of those: 26 atoms, 24 k-points) on 16 vCPUs (AMD EPYC), summing to 4.3 min."]}}